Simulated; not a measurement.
{"formula": "BiCuW2O8", "space_group": "P-1", "property": "point defect", "of": {"defect": "Cu vacancy"}, "method": {"name": "r²SCAN supercell at one k-point, searched from several starting structures in PBEsol, corrected for its size, and set against HSE06's band edges", "program": "VASP 6.6.1, with our DFT code for the band edges and the permittivity, and pydefect 0.10.1 for the correction"}, "notes": ["Charges from +1 to −1 were calculated, in a supercell of 60 atoms whose images lie 9.5 Å apart. There, at one mean-value k-point, away from Γ, VASP relaxed six defect structures with PBEsol, and then, with r²SCAN, the best at each charge that the defect held. A relaxation stops, often at its first step in the second functional, once it is predicted to gain under 4 meV more in the first or 8 meV in the second, and that gain is counted. One that runs out of steps may have up to 50 meV left. The size correction (after Kumagai and Oba) uses a static permittivity of 20 to 78 by axis.", "The band edges are HSE06's, by our DFT code, 2.3 eV apart. Aligned by the mean electrostatic potential, HSE06's valence-band top lies 0.72 eV below r²SCAN's, and its conduction-band bottom 0.33 eV above r²SCAN's, whose gap is 1.29 eV with the supercell's settings. These values leave out spin–orbit coupling, which narrows the ground state's gap by 0.41 eV. Unless it is said below, a deep level stays put while those edges move, so its depth changes by that edge's shift.", "The remaining notes are on the crystal's structure and ground state.", "A measured crystal that otherwise matches it is reported with a distortion to a lower symmetry, which the calculated one lacks.", "r²SCAN binds monovalent Cu in oxides too weakly against divalent Cu and the metal, by about 0.1 eV for each Cu atom in our test against measurement. So it makes Cu₂O unstable against CuO and Cu, though the real one is stable.", "r²SCAN puts Cu's and Ag's filled d levels too high, so such a compound's gap is typically 0.8 to 1.5 eV too narrow, and can close.", "With spin–orbit coupling a gap in r²SCAN is usually too narrow, so it needn't be nearer the real one than the gap without."], "caution": "Some of these results are doubtful; see the notes after them.", "structure": {"cell": {"a": 5.01, "b": 6.052, "c": 6.161, "alpha": 109.45, "beta": 92.08, "gamma": 112.49}, "sites": [["Bi", "1a", 0, 0, 0], ["Cu", "1f", 0.5, 0, 0.5], ["W", "2i", 0.2443, 0.4767, 0.6667], ["O", "2i", 0.003, 0.254, 0.7759], ["O", "2i", 0.032, 0.6899, 0.6623], ["O", "2i", 0.4608, 0.2968, 0.5227], ["O", "2i", 0.4965, 0.7255, 0.9244]], "relaxed_in": "r²SCAN", "starting_structure": "a measured one from the Crystallography Open Database"}, "values": {"stable_charges": null, "transition_levels": null, "formation_energy_with_fermi_level_at_valence_band_top_eV": null, "formation_energy_with_fermi_level_in_mid_gap_eV": null}, "ground_state": {"method": "r²SCAN", "program": "our DFT code", "energy_above_hull_meV_per_atom": 28, "magnetic_order": "none"}, "notes_on_the_results": {"notes": ["The defect's levels aren't settled, since at a charge of +1 the whole cell rearranged. Started from the same rearrangement, the perfect supercell gains nothing that matters in PBEsol, so the rearrangement is the defect's own, and reaches too far for this cell.", "The study goes on without counting those runs of the defect, so none of the numbers below is settled. That leaves no calculated state at a charge of +1, though one there may be stable. It may lie far lower, so any formation energy below may be far too high, and any charge beyond those that were calculated is a guess. As the Fermi level rises through the gap, the defect's charge goes from 0 to −1. (0/−1) lies 0.46 eV above the valence-band top and 1.89 eV below the conduction-band bottom: its hole traps itself on a single Cu (one with 2 O neighbours). That comes from the closed shell's own orbital, counted from the band edge, which avoids the self-interaction that spreads such a carrier. This level moves with that edge, so HSE06's shift is no part of its depth.", "At a charge of −1, its 2 nearest O (at first 1.84 Å away) move about 0.05 Å outwards. At a charge of 0 the defect has the trapped hole. 70% of its orbital is on one Cu. The Cu's 2 bonds to O, of 1.83 Å, lengthen by 0.06 Å. Farther out, two O at 2.57 Å move most, by 0.35 to 0.45 Å inwards.", "Formation energy, not settled: −0.37 eV with the Fermi level in mid-gap (0.35 eV at the valence-band top and −1.54 eV at the conduction-band bottom), under the conditions of growth that favour the defect most, with a chemical potential, counted from the element at 0 K, of 0.00 eV for Cu, in equilibrium with elemental Cu. Where the energy is below zero, the defect would form until it had moved the Fermi level. These energies put the crystal 28 meV per atom above its competing phases of other formulas, which is within the functional's error, so it is taken as level with them, which narrows the chemical potentials' range or fixes them.", "At a charge of 0 the defect can capture an electron from the conduction-band bottom, which frees 1.89 eV. Its luminescence isn't settled, since its levels aren't, so these numbers are only for information. The atoms then move, by 7.9 amu^½ Å in mass-weighted distance, and give 0.39 eV to phonons, so the emission peaks at 1.50 eV. Of that relaxation, 0.14 eV is the correction for the cell's size, mostly for the ions' polarisation beyond it. The motion and its forces are only those within the cell. By the forces that set off that motion, the phonons' mean energy is 50 meV, and so the Huang–Rhys factor is 7.8. That makes the band 0.33 eV wide at half its height in the cold, and 0.38 eV at 300 K. The two states' parabolas cross 1.5 eV up, which is the classical barrier to capture without light. Any error in HSE06's gap passes into these energies.", "At a charge of +1 at least one starting structure didn't settle, or rearranged the whole cell, and is left out.", "These further numbers aren't settled. A state at a charge of +1 isn't counted, since the whole cell rearranged. If it is counted, then by r²SCAN's own states, at +1 and −1, without the trapped one, the uncounted state at a charge of +1 misses being stable by 3.71 eV.", "The remaining notes are on the crystal's structure and ground state.", "The crystal's relaxation began in space group P1 with 12 atoms in the primitive cell, and ended within 0.03 Å of the higher symmetry of space group P-1."], "on_the_method": {"known_error": "This sort of defect wasn't checked systematically, but donors' levels deeper than 0.1 eV were 0.4 eV from measured ones on average, and anion vacancies' 0.6 eV; formation energies were 0.5 eV off for Schottky and Frenkel pairs, nearly all in halides, and a like calculation of neutral oxygen vacancies was 0.8 eV off."}}, "run_times": {"this_property": ["Our DFT code, r²SCAN single point (12 atoms, 64 k-points): 11 s on 4 vCPUs (AMD EPYC).", "Our DFT code, r²SCAN single point (12 atoms, 240 k-points): 10 s on 16 vCPUs (AMD EPYC).", "Our DFT code, HSE06 single point with band energies (12 atoms, 120 k-points, bands at 5 k-points): 4.8 min on 16 vCPUs (AMD EPYC).", "Our DFT code, r²SCAN single point with band energies (12 atoms, 120 k-points, bands at 4 k-points): 25 s on 4 vCPUs (AMD EPYC).", "Our DFT code, r²SCAN DFPT Γ-point phonons, permittivity and Born charges with their ground state (12 atoms, 150 k-points, further k-points of its own for the field's response): 81 s on 16 vCPUs (AMD EPYC).", "pydefect, finite-size charge corrections, 9 runs: 2 to 3 s each on 4 vCPUs, summing to 26 s.", "Its runs, timed or not, include those on the perfect crystal, and any on an element, but not those behind its hull of competing phases."]}}